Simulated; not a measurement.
{"formula": "Cr4AlSi", "space_group": "P4/mmm", "property": "optical response and colour of a metal", "method": {"name": "r²SCAN", "program": "dft", "known_error": "In our tests on 21 metals, its reflectance near 633 nm missed the measured one by 4 percentage points in the median, but by 19 to 28 in copper, TiN and AuAl₂, and in an earlier test by 38 in VN."}, "notes": ["The spectrum is that of independent particles, without local fields or spin–orbit coupling. The free electrons' damping isn't calculated, but taken as 0.1 eV. The transitions between bands are smeared by 0.1 eV, and their lifetimes, which would smooth peaks and dips, are left out.", "A reflectance is a flat surface's at normal incidence, and the colour is that of its mirror reflection in daylight. They and ε are means over polarisations. The film is free-standing and has that mean ε, and the sunlight is AM1.5G. The sphere is far smaller than the wavelength, and a value for a range is a mean over photon energy.", "These are the figures of the magnetic order that is given, and can change much with that order. The plasma energy and colour can be far off if the moments are false.", "The lowest plasmon is taken as the first energy at which ε₁ rises through zero with an ε₂ under 2, or under 5 if that zero is sharp. The strongest peak of energy loss can lie far higher. Over 8 eV ε₁ often grazes zero, so the plasmon can be many eV wide, and another zero could have counted. Its energy hasn't been tested against measurement.", "The remaining notes are on the crystal's structure and ground state.", "r²SCAN puts the magnetic metals Cr, Fe and Co too low in energy beside many of their compounds, so one that has been made can seem unstable, most of all where that element is among its competing phases.", "r²SCAN can give a metal moments that are too large, or that the real one lacks, and can choose the wrong order."], "structure": {"cell": {"a": 2.99, "c": 8.419}, "sites": [["Cr", "2g", 0, 0, 0.3394], ["Cr", "2h", 0.5, 0.5, 0.1818], ["Al", "1a", 0, 0, 0], ["Si", "1d", 0.5, 0.5, 0.5]], "relaxed_in": "r²SCAN", "starting_structure": "a calculated one from the Open Quantum Materials Database"}, "values": {"unscreened_plasma_energy_of_free_electrons_eV": 2.2, "least_unscreened_plasma_energy_over_polarisations_eV": 1.67, "polarisation_of_plasmon_and_onset": "across c", "lowest_plasmon_eV": 20.11, "interband_onset_eV": null, "reflectance_percent": {"450 nm": 55, "550 nm": 52, "633 nm": 50, "650 nm": 50}, "permittivity_at_633_nm": {"ε1": 15, "ε2": 22}, "interband_ε2": {"0.5 eV": 39, "0.75 eV": 22, "1 eV": 21, "1.25 eV": 23, "1.5 eV": 22, "2 eV": 23, "3 eV": 23, "5 eV": 10}, "colour_CIELAB": {"L*": 77, "a*": 0, "b*": -3, "C*": 3}, "sunlight_absorbed_by_an_opaque_piece_percent": 48, "daylight_through_a_10_nm_film_percent": 17, "width_of_hyperbolic_range_eV": 0.0, "absorption_of_a_small_sphere_in_water_um2_per_um3": {"400 to 700 nm": 8.3, "700 to 1350 nm": 3.4}, "mean_interband_ε2_from_800_to_2500_nm": 23}, "ground_state": {"method": "r²SCAN", "program": "dft", "energy_above_hull_meV_per_atom": 87, "magnetic_order": "ferrimagnetic"}, "notes_on_the_results": {"notes": ["The free electrons' plasma energy is 2.20 eV (2.4 across c and 1.7 along c). The plasmon is given for light polarised across c, where the crystal conducts best. That polarisation's ε₁ first rises through zero at 0.30 eV, but with an ε₂ of 72 that is too damped to count as a plasmon. The lowest zero that is sharp, or has little loss, is the plasmon at 20.11 eV.", "Up to 8 eV, the mean ε₂ of the transitions between bands has local peaks of 27 at 2.8 eV and 8.8 at 7.4 eV. For light polarised across c, the ε₂ of the transitions between bands is already over 1 at 0.3 eV, the lowest energy that is looked at, so no onset is given. A clear window, in which it stays under 1 just above the plasmon, is looked for only where the plasmon lies under 5 eV.", "At 633 nm, depending on the polarisation, it reflects 48% across c and 54% along c, a contrast of 6 points.", "The absorption of a small sphere of it in water has no strong, clear peak between 0.5 and 5 eV, but rises to 52 μm² per μm³ by 5 eV. The sphere's plasmon needs ε₁ near −3.5 and a small ε₂.", "From 6.16 eV to 6.93 eV, ε₁ is negative for one polarisation and positive for another, and that is the widest of several such stretches. But to count as hyperbolic it has to be larger in size than ε₂ in both, and no such range is 0.05 eV wide. Within that stretch it comes nearest at 6.56 eV, where ε is 1.0 + 7.9i across c and −1.0 + 6.3i along c."]}, "run_times": {"this_property": ["r²SCAN single point with independent-particle optics (6 atoms, 1,152 k-points, 79 bands, k·p interpolation between the k-points, spin-polarised): 3.2 min on 4 vCPUs (Intel Xeon)."]}}